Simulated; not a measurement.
{"formula": "SrCaO2", "space_group": "I4_1/amd", "property": "infrared spectrum", "method": {"name": "r²SCAN, from the harmonic vibrations at Γ and the Born charges", "program": "dft", "known_error": "In our tests of r²SCAN on 200 measured infrared and Raman lines of 41 crystals, half of the frequencies were within 1.6% and nine in ten within 7%, soft ones worst, but no intensity was compared with a measurement."}, "notes": ["Only a few kinds of bond are examined in naming a mode's motion, so it may also stretch others.", "The lines are at their harmonic, transverse frequencies. Stability away from Γ wasn't calculated. Intensities are areas, averaged over directions and for a mole of the formula as it's written. A relative one has the largest as 100, and is null where symmetry forbids the line. Brackets give the direction of the field that is absorbed. Only the main shares of the kinetic energy are given.", "The remaining notes are on the crystal's structure and ground state.", "The gap in r²SCAN is typically 20 to 30% too narrow, by our tests."], "caution": "The crystal's structure or ground state is in some doubt; see the notes after the results.", "values": {"infrared_active_lines": 5, "strongest_line_cm-1": 169, "its_intensity_km_per_mol": 1115, "total_intensity_km_per_mol": 2653, "highest_polar_longitudinal_frequency_cm-1": 527, "lines": [{"frequency_cm-1": 143, "symmetry": "Eg", "relative_intensity": null, "raman_active": true, "kinetic_energy": "Sr 79%"}, {"frequency_cm-1": 166, "symmetry": "B1g", "relative_intensity": null, "raman_active": true, "kinetic_energy": "Sr 93%"}, {"frequency_cm-1": 169, "symmetry": "Eu (⊥ c)", "relative_intensity": 100, "raman_active": false, "kinetic_energy": "O 69%, Ca 31%", "motion": "stretches Ca–O"}, {"frequency_cm-1": 172, "symmetry": "A2u (∥ c)", "relative_intensity": 14, "raman_active": false, "kinetic_energy": "Sr 45%, Ca 29%, O 26%", "motion": "stretches Sr–O"}, {"frequency_cm-1": 188, "symmetry": "Eg", "relative_intensity": null, "raman_active": true, "kinetic_energy": "Ca 64%, O 27%", "motion": "stretches Ca–O"}, {"frequency_cm-1": 217, "symmetry": "Eu (⊥ c)", "relative_intensity": 12, "raman_active": false, "kinetic_energy": "Sr 43%, Ca 40%, O 17%"}, {"frequency_cm-1": 268, "symmetry": "Eg", "relative_intensity": null, "raman_active": true, "kinetic_energy": "O 72%, Ca 19%"}, {"frequency_cm-1": 269, "symmetry": "B1g", "relative_intensity": null, "raman_active": true, "kinetic_energy": "Ca 85%", "motion": "stretches Ca–O"}, {"frequency_cm-1": 278, "symmetry": "A2u (∥ c)", "relative_intensity": 67, "raman_active": false, "kinetic_energy": "O 54%, Ca 46%", "motion": "stretches Ca–O"}, {"frequency_cm-1": 335, "symmetry": "Eg", "relative_intensity": null, "raman_active": true, "kinetic_energy": "O 94%", "motion": "stretches Sr–O"}, {"frequency_cm-1": 346, "symmetry": "Eu (⊥ c)", "relative_intensity": 46, "raman_active": false, "kinetic_energy": "O 94%", "motion": "stretches Sr–O"}, {"frequency_cm-1": 348, "symmetry": "A1g", "relative_intensity": null, "raman_active": true, "kinetic_energy": "O 100%", "motion": "stretches Sr–O and Ca–O"}, {"frequency_cm-1": 350, "symmetry": "B2u", "relative_intensity": null, "raman_active": false, "kinetic_energy": "O 100%", "motion": "stretches Sr–O and Ca–O"}, {"frequency_cm-1": 359, "symmetry": "B1g", "relative_intensity": null, "raman_active": true, "kinetic_energy": "O 92%", "motion": "stretches Sr–O"}]}, "structure": {"origin_choice": 2, "cell": {"a": 5, "c": 9.926}, "sites": [["Sr", "4a", 0, 0.75, 0.125], ["Ca", "4b", 0, 0.25, 0.375], ["O", "8e", 0, 0.25, 0.1351]], "relaxed_in": "r²SCAN", "starting_structure": "a calculated one from the Alexandria database"}, "ground_state": {"method": "r²SCAN", "program": "dft", "energy_above_hull_meV_per_atom": 35, "magnetic_order": "none"}, "notes_on_the_results": {"notes": ["By symmetry, the optical modes are A1g + 3B1g + 4Eg, seen in Raman spectra alone; 2A2u + 3Eu, seen in infrared spectra alone; and B2u, seen in neither.", "The Born charges, as means over directions and each element's atoms, are 2.44 for Sr, 2.31 for Ca and −2.38 for O.", "The remaining notes are on the crystal's structure and ground state.", "Another structure of this formula, one from Alexandria in space group R-3m, lies 6 meV per atom below the crystal."]}, "run_times": {"this_property": ["r²SCAN DFPT Γ-point phonons, permittivity and Born charges with their ground state (8 atoms, 75 k-points, further k-points of its own for the field's response): 26 s on 4 vCPUs (AMD EPYC)."]}}